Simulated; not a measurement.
{"formula": "ZnAl2Se4", "space_group": "I-4", "property": "point defect", "of": {"defect": "N on Se's site"}, "method": {"name": "HSE06 supercell at one k-point, with the atoms held where r²SCAN left them after a search in PBEsol, and corrected for its size", "program": "VASP 6.6.1, with our DFT code for the band gap and the permittivities, and pydefect 0.10.1 for the correction"}, "notes": ["Charges from +1 to −1 were calculated, in a supercell of 56 atoms whose images lie 11.1 Å apart. There, at one mean-value k-point, away from Γ, VASP relaxed twelve defect structures with PBEsol, and then, with r²SCAN, the best at each charge that the defect held. A relaxation stops, often at its first step in the second functional, once it is predicted to gain under 4 meV more in the first or 8 meV in the second, and that gain is counted. One that runs out of steps may have up to 50 meV left. The size correction (after Kumagai and Oba) uses a static permittivity of 8.3 to 8.4 by axis.", "Only the nearest neighbours are listed, so longer bonds may be left out.", "The remaining notes are on the crystal's structure and ground state.", "The gap in r²SCAN is typically 20 to 30% too narrow, by our tests."], "caution": "Some of these results are doubtful; see the notes after them.", "structure": {"cell": {"a": 5.571, "c": 10.909}, "sites": [["Zn", "2a", 0, 0, 0], ["Al", "2b", 0, 0, 0.5], ["Al", "2c", 0, 0.5, 0.25], ["Se", "8g", 0.2385, 0.2511, 0.6313]], "relaxed_in": "r²SCAN", "starting_structure": "a measured one from the Crystallography Open Database"}, "values": {"host_band_gap_eV": 3.3, "stable_charges": [1, 0, -1], "transition_levels": [{"charges": "+1/0", "above_valence_band_eV": 0.31, "below_conduction_band_eV": 2.98}, {"charges": "0/-1", "above_valence_band_eV": 0.81, "below_conduction_band_eV": 2.49}]}, "ground_state": {"method": "r²SCAN", "program": "our DFT code", "energy_above_hull_meV_per_atom": 0, "magnetic_order": "none"}, "notes_on_the_results": {"notes": ["VASP then ran HSE06 on three of the defect's structures and on the perfect cell, with the atoms held. Those are the states that were stable in r²SCAN or might become so, and the hybrid hasn't tested any other charge. The valence-band top is the perfect cell's highest level, moved by r²SCAN's step from its k-point to the true top, and the gap of 3.3 eV is HSE06's by our DFT code.", "As the Fermi level rises through the gap, the defect's charge goes from +1 to 0, then −1. (+1/0) lies 0.31 eV above the valence-band top and 2.98 eV below the conduction-band bottom. (0/−1) lies 0.81 eV above the valence-band top and 2.49 eV below the conduction-band bottom.", "Counting from the valence-band top, the study from r²SCAN's energies, in the same gap, has (+1/0) at 0.07 eV; (0/−1) at 0.85 eV.", "At a charge of −1, it has 2 Al at 1.80 Å and 1 Zn at 1.94 Å, where Se had 2 Al at 2.40 Å and 1 Zn at 2.47 Å, and lies 0.5 Å off the site. At a charge of 0, with one unpaired electron and 73% of the atoms' spin on one N, it has 2 Al at 1.88 Å and 1 Zn at 2.02 Å, where Se had 2 Al at 2.40 Å and 1 Zn at 2.47 Å, and lies 0.6 Å off the site. At a charge of +1, it has 2 Al at 1.93 to 1.98 Å, 1 Se at 2.01 Å and 1 Zn at 2.20 Å, where Se had 2 Al at 2.40 Å and 1 Zn at 2.47 Å, and lies 1.2 Å off the site, and one Se atom has moved 1.0 Å towards the defect's site.", "In the study in r²SCAN, the last hole at a charge of +1 is bound hardly more deeply, if at all, than one that traps itself in the perfect crystal, which gains 0.16 eV with its self-interaction avoided. So it may belong or pass to the host, and that charge may not be stable. HSE06 often makes so wide a gap too narrow, by a few tenths of an eV or, in the widest, by over 2 eV, so levels may lie further from one edge or both than is given, and one just inside the true gap may be missed.", "The remaining notes are on the crystal's structure and ground state.", "Only estimates put some other structures of this formula higher, so one may still be lower. They rest partly on a stored DFT result in our DFT code's r²SCAN+rVV10, shifted by a fit to the scale of our DFT code's r²SCAN, and partly on a structure that a learned potential relaxed, and DFT didn't."], "on_the_method": {"known_error": "Only two deep acceptors' levels were checked, which were 0.06 and 0.13 eV deeper than measured."}}, "run_times": {"this_property": ["Our DFT code, r²SCAN single point (7 atoms, 4×4×4 k-mesh): 7 s on 4 vCPUs (Intel Xeon 6975P-C).", "Our DFT code, HSE06 single point with band energies (7 atoms, 4×4×4 k-mesh, bands at 2 k-points): 39 s on 16 vCPUs (Intel Xeon).", "Our DFT code, r²SCAN single point with band energies (7 atoms, 128 k-points, bands at 4 k-points): 8 s on 4 vCPUs (Intel Xeon 6975P-C).", "Our DFT code, r²SCAN DFPT Γ-point phonons, permittivity and Born charges with their ground state (7 atoms, 5×5×5 k-mesh, further k-points of its own for the field's response): 28 s on 16 vCPUs (AMD EPYC).", "pydefect, finite-size charge corrections, 13 runs: 1 to 3 s each on 4 vCPUs (AMD EPYC), summing to 28 s.", "Its runs, timed or not, include those on the perfect crystal, and the semilocal search for the defect's structures."]}}